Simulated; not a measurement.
{"formula": "YZn3As3", "space_group": "Ama2", "property": "relaxed structure and formation energy", "method": {"name": "r²SCAN", "program": "dft", "known_error": "On compounds other than oxides and halides in our tests, it missed measured formation enthalpies by 0.06 eV per atom and volumes by 1.6% on average. Its competing phases and elements may have used any of our builds. Put on one zero, their energies agreed within 0.13 meV per atom in nine of ten, but about one magnetic run in fifty ended in another state."}, "notes": ["A learned potential took the relaxation's first steps, and DFT finished it. No distortion of lower symmetry was looked for, except any that an order of spins or orbitals brings, so the crystal may be unstable against one.", "The hull is built from a list of measured and predicted phases of these elements, in the same method. Most of those were relaxed by a learned potential and then loosely by DFT, which in a few left the potential's cell as it was.", "In our tests the cohesive energies of 22 transition metals missed by 0.4 eV per atom on average, and a compound carries its elements' errors in proportion.", "A label such as Zn1 counts that element's sites, in the structure's order.", "The formation energy is relative to hcp Y (ferromagnetic in r²SCAN, unlike the real metal; the moments lower that metal by about 40 meV per Y atom), hcp Zn and black As (not its usual form)."], "caution": "Some of these results are doubtful; see the notes after them.", "structure": {"cell": {"a": 20.312, "b": 7.129, "c": 4.104}, "sites": [["Y", "4a", 0, 0, 0], ["Zn", "4b", 0.25, 0.1884, 0.4179], ["Zn", "8c", 0.1291, 0.3323, 0.0047], ["As", "4b", 0.25, 0.3567, 0.9137], ["As", "8c", 0.0845, 0.1663, 0.5015]], "relaxed_in": "r²SCAN", "before_relaxation": {"source": "a guess, made by putting other elements into another crystal's structure, and relaxing or resizing it with learned potentials", "space_group": "Ama2", "cell": {"a": 20.268, "b": 7.138, "c": 4.108}, "sites": [["Y", "4a", 0, 0, 0], ["Zn", "4b", 0.25, 0.187, 0.4286], ["Zn", "8c", 0.1282, 0.334, 0.0043], ["As", "4b", 0.25, 0.3546, 0.9268], ["As", "8c", 0.0846, 0.1674, 0.5016]]}}, "values": {"formation_energy_eV_per_atom": -0.681, "energy_above_hull_meV_per_atom": 0, "cohesive_energy_eV_per_atom": 3.13, "band_gap_eV": 0.49, "gap_is_direct": false, "least_direct_gap_eV": 1.12, "density_g_per_cm3": 5.7, "volume_Å3_per_atom": 21.23, "magnetic_order": "none", "dimensions_of_bonding": 3, "is_polar": true, "nearest_neighbours_Å": {"Zn–As": 2.36, "Y–As": 2.92}, "neighbours": {"Y": "6 As (2 at 2.92 and 4 at 2.93 Å) [YAs₆ octahedron]", "Zn1": "3 As (2 at 2.36 and 1 at 2.39 Å) and 2 Zn at 3.16 Å [ZnAs₃ trigonal plane]", "Zn2": "4 As (1 at 2.49, 1 at 2.53 and 2 at 2.55 Å) and 1 Zn at 3.16 Å [ZnAs₄ tetrahedron, angles 105 to 121°]", "As1": "5 Zn (2 at 2.36, 1 at 2.39 and 2 at 2.49 Å)", "As2": "3 Zn (1 at 2.53 and 2 at 2.55 Å) and 3 Y (1 at 2.92 and 2 at 2.93 Å)"}, "shortest_distances_of_other_pairs_Å": {"Y–Zn": 3.53}, "lowest_mixture_of_other_formulas": [{"formula": "Zn3As2", "space_group": "I4_1/acd", "share_of_atoms": 0.714, "formation_energy_eV_per_atom": -0.221, "structure_is_from": "the Materials Project"}, {"formula": "YAs", "space_group": "Fm-3m", "share_of_atoms": 0.286, "formation_energy_eV_per_atom": -1.816, "structure_is_from": "the Materials Project"}], "energy_above_that_mixture_meV_per_atom": -4}, "notes_on_the_results": {"notes": ["With a gap as narrow as this crystal's, r²SCAN can put the wrong valley lowest, as it does in Ge.", "Through its 6 As, Y shares edges with 6 Y and 6 Zn, and corners with 6 Zn. Through its 3 As, Zn1 shares corners with 12 Zn (Zn–As–Zn 81 to 121°). Through its 4 As, Zn2 shares edges with 3 Y, and corners with 3 Y and 10 Zn (Zn–As–Zn 81 to 161°).", "Another structure of this formula, one built by analogy with a form of YZn₃P₃, in space group P6_3/mmc, lies 1 meV per atom above the crystal, which counts as a tie, and has nearly the same volume.", "The relaxed crystal is itself among the listed phases, one built by analogy with a form of NdZn₃As₃.", "No moments survive from a start with parallel spins.", "The band gap is indirect, from Γ to the zone-boundary point k = (0, 0.5, 0.5). The least direct gap lies at Γ. Here k is in the reciprocal axes of the conventional cell.", "In r²SCAN, a gap as narrow as this crystal's is often half the real one, or less."]}, "run_times": {"relaxation_and_ground_state": ["The learned potential PET-MAD, first guess at the structure, which DFT may not use (14 atoms): 19 s on 4 vCPUs (AMD EPYC).", "r²SCAN single point, 2 runs (14 atoms): 26 s (36 k-points, spin-polarised) and 39 s (192 k-points) on 4 vCPUs (AMD EPYC).", "r²SCAN relaxation (14 atoms, 60 k-points, 6 steps): 18 s on 16 vCPUs (AMD EPYC).", "r²SCAN single point with band energies, 2 runs (14 atoms, 96 k-points): 24 s (bands at 41 k-points) and 30 s (bands at 132 k-points) on 16 vCPUs (AMD EPYC).", "Together these used 25 vCPU-minutes."]}}